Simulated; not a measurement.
{"subject": "Diffusion of one Co adatom on Mo(110) with Pt in a quarter of its top layer", "series": ["Adatoms on Mo(110) with Pt in a quarter of its top layer, in which the adatom changes", "Co adatoms on Mo(110), with a solute in a quarter of its top layer, in which the solute changes"], "substrate": "The cell has Mo₆₀Pt₄ and one adatom, in 10.89 × 10.89 Å at 109°, and is 22.2 Å high. It was cut from the bcc crystal (a = 3.143 Å in r²SCAN+rVV10), with close-packed rows along x, and its lowest 32 atoms are held. The added element's arrangement is a chosen model, p(2×2), and wasn't compared with others, such as mixed, clustered or misfitted ones. The clean slab was relaxed in each semilocal method, also from one random shake, which found nothing lower by over 0.02 eV. No other reconstruction was tried, whatever the real face does.", "method": {"r²SCAN+rVV10": "Plane-wave PAW in the DFT code, with a cutoff of 570 eV (the middle of a smooth one), 3 × 3 k-points centred on Γ, Gaussian smearing of 0.15 eV extrapolated to zero, and a dipole correction. Spin is collinear, with a free moment. Each site and saddle is converged to 0.03 eV/Å on DFT's own forces, and each saddle's DFT curvature along its path is negative or nearly zero, unless a doubt says otherwise. Forces had an SCF tolerance of 1e-6 eV an atom, which is looser than the default. Each energy had the default, and the program's search for lower electronic states.", "PBEsol": "Converged in the same way at its own lattice constant (-0.4%), with a cutoff of 420 eV. r²SCAN+rVV10's points didn't give its barriers, so it had a search of its own, from those paths.", "RPBE": "Converged in the same way at its own lattice constant (+1.0%), with a cutoff of 420 eV. r²SCAN+rVV10's points didn't give its barriers, so it had a search of its own, from those paths.", "search": "The learned potential PET-OMat-S v1.0.0, corrected to this case's 33 r²SCAN+rVV10 points, proposed the structures. From 14 unlike places it found 2 sites and traced 5 paths between sites, and 5 exchanges with one surface atom, of which DFT followed the lowest if it came within about 0.6 eV of the hops. Every energy here is DFT's, but which sites a saddle joins, and the stability of each point in other directions, rest on that corrected potential.", "left_out": "The energies have no zero-point or thermal part, and no spin–orbit coupling. The cell is neutral, and the surface has no defects but those named."}, "known_errors": ["No measurement on a strained, capped, alloyed or partly covered metal was compared. Against 87 measured barriers on flat faces, mostly of metals, r²SCAN+rVV10's median error is 26% (0.08 eV), more often too high than too low, which misses our mark of 20%. Between cases that share an adatom or a substrate and differ by over 0.1 eV, it has the right order in 169 of 186 pairs, with a mean error of 47% of the mean difference. The measurements have errors too, and those of different laboratories sometimes differ severalfold. On the 67 that all three have, the median errors are 25% in r²SCAN+rVV10, 26% in PBEsol and 19% in RPBE.", "Against 26 measured adsorption energies of metal atoms, nearly all on metals, r²SCAN+rVV10's median error is 26% (0.53 eV; always guessing the measured median gives 15%), and it binds too strongly in 21. That misses our mark of 10%.", "A harder search from other starts, begun on another potential, was made for 24 random cases of this sort. It changed none of 31 barriers by over 0.03 eV, and 2 more had a value in only one of the searches. Rearranged structures are only met by chance, and it met one over 0.1 eV below the usual search's lowest in 1 of those cases. In one its lowest site was 1.6 eV (20%) higher.", "In 15 random cases on flat metals, two more layers with a finer k-mesh and more vacuum changed barriers by a mean of 0.01 eV (2% of their mean size) and at most 0.03 eV, and adsorption energies by a mean of 0.04 eV (1% or less of their mean size) and at most 0.14 eV. In 1 case the larger cell gave no barrier. In one more the two cells' lowest sites were unlike structures, 2.8 eV apart.", "In 11 random cases on flat metals, a wider cell changed barriers by a mean of 0.01 eV (3% of their mean size) and at most 0.07 eV, and adsorption energies by a mean of 0.04 eV (1% of their mean size) and at most 0.11 eV. In one more the two cells' lowest sites were unlike structures, 1.1 eV apart."], "meanings": "An adsorption energy is from the clean slab and the free atom, and is negative where the atom binds. A barrier for hopping is the highest saddle on the lowest route that was found from the adatom's lowest site to a copy of it, less that site's energy. A structure counts as rearranged, and not as a site, if an atom of the slab has left its place, or if the adatom lies over 2 Å below where it would touch the slab from above (by covalent radii). In an exchange the adatom takes a surface atom's place, and that atom becomes the adatom. Its barrier also counts from the lowest site.", "energies_eV": {"barrier for hopping, in the easiest direction": {"r²SCAN+rVV10": 0.652, "PBEsol": 0.816, "RPBE": 0.693}, "barrier for exchange with a surface atom": {"r²SCAN+rVV10": 0.913, "PBEsol": 0.892, "RPBE": 0.715}, "adsorption energy": {"r²SCAN+rVV10": -4.276, "PBEsol": -5.198, "RPBE": -3.89}}, "agreement_between_methods": ["The barrier for hopping spans 0.164 eV among these 3 methods, or 23% of their mean size.", "The adsorption energy spans 1.308 eV among these 3 methods, or 29% of their mean size.", "Of the easiest hop and exchange, the easiest hop is lower in r²SCAN+rVV10, PBEsol and RPBE.", "They agree on the sign of each energy that more than one of them gives."], "rates_per_second": {"about": "At 25, 100, 250 and 400 °C, for crossing one copy of that saddle from the site that its barrier counts from, by transition-state theory with no tunnelling or recrossing. Every method takes r²SCAN+rVV10's prefactors, which treat the adatom alone, on a held slab, as a quantum harmonic oscillator. The prefactors haven't been checked against measurements, and an error of 0.1 eV in a barrier changes a rate 49-fold at 25 °C and 5.6-fold at 400 °C.", "hopping, in the easiest direction": {"prefactor": "6.2e12, 6.1e12, 6.1e12, 6.0e12 (from vibrations of 3.0, 5.1 and 5.5 THz at the site, and 3.1 and 4.5 THz across the saddle)", "r²SCAN+rVV10": "5.9e1, 9.6e3, 3.2e6, 7.9e7", "PBEsol": "1.0e-1, 5.9e1, 8.4e4, 4.7e6", "RPBE": "1.2e1, 2.7e3, 1.3e6, 3.9e7", "fastest_over_slowest": "5.9e2, 1.6e2, 38, 17"}, "exchange with a surface atom": {"prefactor": "6.2e12, 6.1e12, 6.1e12, 6.0e12 (assumed to be that for hopping in the easiest direction, so these rates may be tenfold off or more)", "r²SCAN+rVV10": "2.3e-3, 2.9e0, 9.7e3, 8.8e5", "PBEsol": "5.2e-3, 5.5e0, 1.6e4, 1.3e6", "RPBE": "5.1e0, 1.4e3, 7.9e5, 2.7e7", "fastest_over_slowest": "2.2e3, 4.7e2, 81, 30"}}, "routes_in_r²SCAN+rVV10": {"barrier for hopping, in the easiest direction": "Routes of this height span the whole plane. On the corrected potential one of them has 2 moves, of 2.8 and 2.7 Å, and advances by (-5.5, 0.0) Å.", "barrier for exchange with a surface atom": "On the corrected potential the Pt atom that is pushed out ends 3.1 Å from where the adatom was."}, "sites_and_saddles_in_r²SCAN+rVV10": {"lowest site": {"place": "a long bridge (the lattice's own site)", "nearest_neighbours_A": "1 Mo at 2.39, 1 Pt at 2.45, 2 Mo at 2.62", "height_over_the_clean_slab's_outermost_atom_A": 1.6, "most_displaced_atom_of_the_slab": "Pt, by 0.32 Å", "adatom's_Bader_charge_e": -0.06, "adatom's_Hirshfeld_moment_muB": 1.99, "cell's_moment_muB": 2.39, "change_in_the_work_function_eV": -0.15, "atoms_around_the_adatom_A": "Co 0.00 0.00 0.00; Mo -1.01 -1.42 -1.64; Pt 1.10 1.56 -1.53; Mo 1.72 -1.22 -1.56; Mo -1.72 1.22 -1.56; Mo 0.00 0.00 -3.74"}, "saddle of the hop": {"energy_over_the_lowest_site_eV": 0.652, "place": "a short bridge", "nearest_neighbours_A": "1 Mo at 2.32, 1 Mo at 2.41", "height_over_the_clean_slab's_outermost_atom_A": 1.82, "most_displaced_atom_of_the_slab": "Mo, by 0.15 Å", "adatom's_Bader_charge_e": -0.13, "adatom's_Hirshfeld_moment_muB": 1.86, "cell's_moment_muB": 1.61, "change_in_the_work_function_eV": -0.24, "adatom's_rough_share_of_the_motion_along_the_path": 0.92, "atoms_around_the_adatom_A": "Co 0.00 0.00 0.00; Mo 0.43 -1.41 -1.80; Mo -0.54 1.38 -1.90; Mo 2.13 1.20 -1.74; Pt -2.25 -1.25 -1.77; Pt 3.19 -1.25 -1.84; Mo -3.23 1.24 -1.80; Mo 1.35 -0.02 -3.92"}, "saddle of the exchange": {"energy_over_the_lowest_site_eV": 0.913, "nearest_neighbours_A": "1 Mo at 2.40, 1 Pt at 2.41, 2 Mo at 2.49", "height_over_the_clean_slab's_outermost_atom_A": 1.29, "most_displaced_atom_of_the_slab": "Pt, by 1.63 Å, with its neighbours 1 Co at 2.41, 2 Mo at 2.56, 1 Mo at 2.63 Å", "adatom's_Bader_charge_e": -0.15, "adatom's_Hirshfeld_moment_muB": 1.8, "cell's_moment_muB": 2.04, "change_in_the_work_function_eV": 0.15, "adatom's_rough_share_of_the_motion_along_the_path": 0.4, "atoms_around_the_adatom_A": "Co 0.00 0.00 0.00; Mo -1.14 -1.62 -1.35; Pt 1.39 1.97 -0.05; Mo -1.79 1.14 -1.31; Mo 1.67 -1.30 -1.31; Mo -0.12 -0.18 -3.44; Mo 3.45 1.12 -1.32; Mo -0.09 3.62 -1.32"}, "end of the exchange": {"nearest_neighbours_A": "1 Pt at 2.44, 1 Mo at 2.52, 2 Mo at 2.60, 2 Mo at 2.72, 1 Mo at 2.78, 1 Mo at 2.93, 2 Mo at 2.99", "height_over_the_clean_slab's_outermost_atom_A": -0.06, "most_displaced_atom_of_the_slab": "Pt, by 2.24 Å, with its neighbours 1 Co at 2.44, 1 Mo at 2.52, 2 Mo at 2.67 Å", "place": "in the place of the atom that it pushed out", "adatom's_Bader_charge_e": -0.17, "adatom's_Hirshfeld_moment_muB": 1.83, "cell's_moment_muB": 2.48, "change_in_the_work_function_eV": -0.04, "atoms_around_the_adatom_A": "Co 0.00 0.00 0.00; Pt 1.01 1.42 1.71; Mo -0.78 -1.11 -2.12; Mo -2.59 0.14 0.03; Mo 1.00 -2.40 0.03; Mo -0.73 2.62 0.08; Mo 2.71 0.18 0.08; Mo 1.07 1.51 -2.07; Mo -1.69 -2.40 -0.02; Mo -1.62 1.44 -2.05; Mo 1.90 -1.05 -2.05; Mo 2.10 2.97 0.05"}, "other site 1": {"energy_over_the_lowest_site_eV": 0.164, "place": "a long bridge (the lattice's own site)", "nearest_neighbours_A": "2 Mo at 2.33", "height_over_the_clean_slab's_outermost_atom_A": 1.65, "most_displaced_atom_of_the_slab": "Mo, by 0.10 Å", "adatom's_Bader_charge_e": -0.16, "adatom's_Hirshfeld_moment_muB": 1.74, "cell's_moment_muB": 1.8, "change_in_the_work_function_eV": -0.18, "atoms_around_the_adatom_A": "Co 0.00 0.00 0.00; Mo -1.03 -1.32 -1.63; Mo 0.90 1.41 -1.63; Pt 1.73 -1.22 -1.58; Mo -1.88 1.33 -1.66; Mo -0.01 0.01 -3.74; Mo -0.07 -3.80 -1.71; Mo 3.56 1.33 -1.71"}}, "in_the_other_searches": {"PBEsol": {"lowest site": {"place": "a long bridge (the lattice's own site)", "nearest_neighbours_A": "1 Mo at 2.29, 1 Pt at 2.41, 2 Mo at 2.52", "size_of_the_adatom's_moment_muB": 0.83}, "saddle of the easiest hop": {"place": "a short bridge", "nearest_neighbours_A": "1 Mo at 2.20, 1 Pt at 2.38", "size_of_the_adatom's_moment_muB": 1.49}}, "RPBE": {"lowest site": {"place": "a long bridge (the lattice's own site)", "nearest_neighbours_A": "1 Mo at 2.36, 1 Pt at 2.45, 2 Mo at 2.59", "size_of_the_adatom's_moment_muB": 1.3}, "saddle of the easiest hop": {"place": "a short bridge", "nearest_neighbours_A": "1 Mo at 2.29, 1 Pt at 2.44", "size_of_the_adatom's_moment_muB": 1.87}}}, "clean_surface": {"work_function_eV": {"r²SCAN+rVV10": 4.71, "PBEsol": 4.7, "RPBE": 4.45}, "top_layer's_d_band_centre_from_the_Fermi_level_eV": {"r²SCAN+rVV10": {"Mo": -0.28, "Pt": -3.03}}}, "free_atom": {"moment_muB": {"r²SCAN+rVV10": 3.0, "PBEsol": 3.0, "RPBE": 3.0}}, "notes_on_the_results": {"doubts": ["The methods give the adatom unlike spins at its lowest site, with 2.0 μB in r²SCAN+rVV10, 0.8 μB in PBEsol and 1.3 μB in RPBE."]}, "run_times": ["r²SCAN+rVV10 relaxation of a bulk metal in the DFT code (1 atoms): 9 s on 8 vCPUs (AMD EPYC).", "r²SCAN+rVV10 relaxation of a clean slab (64 atoms): 597 s on 16 vCPUs (AMD EPYC).", "search for sites and paths on the learned potential PET-OMat-S v1.0.0 (65 atoms): 192 s on 8 vCPUs (Intel Xeon).", "r²SCAN+rVV10 single points that steer the search in the DFT code, 7 runs (65 atoms): 270 to 770 s each on 16 vCPUs (AMD EPYC, AMD EPYC 9755, Intel Xeon).", "search for sites and paths on the learned potential PET-OMat-S v1.0.0, corrected to the DFT points so far, 8 runs (65 atoms): 215 to 509 s each on 8 vCPUs (AMD EPYC).", "r²SCAN+rVV10 points that settle a minimum, and its search for lower states, in the DFT code, 3 runs (65 atoms): 1,178 to 3,346 s each on 16 vCPUs (AMD EPYC, Intel Xeon).", "r²SCAN+rVV10 points that settle a saddle, and its search for lower states, in the DFT code, 3 runs (65 atoms): 1,110 to 2,196 s each on 16 vCPUs (AMD EPYC, Intel Xeon).", "r²SCAN+rVV10 single point of a clean slab, with the search for lower states, in the DFT code (64 atoms): 1,180 s on 16 vCPUs (Intel Xeon).", "r²SCAN+rVV10 states of a free atom in the DFT code (1 atoms): 275 s on 8 vCPUs (AMD EPYC).", "r²SCAN+rVV10 single points for the adatom's vibrations in the DFT code, 2 runs (65 atoms): 892 to 2,041 s each on 16 vCPUs (AMD EPYC, Intel Xeon).", "PBEsol relaxation of a bulk metal in the DFT code (1 atoms): 7 s on 8 vCPUs (AMD EPYC).", "PBEsol relaxation of a clean slab, 2 runs (64 atoms): 24 to 488 s each on 16 vCPUs (AMD EPYC, Intel Xeon).", "PBEsol single point of a clean slab, with the search for lower states, in the DFT code (64 atoms): 375 s on 16 vCPUs (Intel Xeon).", "PBEsol states of a free atom in the DFT code (1 atoms): 26 s on 8 vCPUs (AMD EPYC).", "PBEsol points that settle a minimum, and its search for lower states, in the DFT code, 3 runs (65 atoms): 250 to 741 s each on 16 vCPUs (AMD EPYC, Intel Xeon).", "PBEsol points that settle a saddle, and its search for lower states, in the DFT code, 3 runs (65 atoms): 474 to 1,031 s each on 16 vCPUs (Intel Xeon).", "PBEsol single points that steer the search in the DFT code, 4 runs (65 atoms): 107 to 235 s each on 16 vCPUs (AMD EPYC 9755, Intel Xeon 6975P-C).", "RPBE relaxation of a bulk metal in the DFT code (1 atoms): 7 s on 8 vCPUs (AMD EPYC).", "RPBE relaxation of a clean slab, 2 runs (64 atoms): 70 to 311 s each on 16 vCPUs (AMD EPYC, Intel Xeon).", "RPBE single point of a clean slab, with the search for lower states, in the DFT code (64 atoms): 528 s on 16 vCPUs (Intel Xeon).", "RPBE states of a free atom in the DFT code (1 atoms): 30 s on 8 vCPUs (AMD EPYC).", "RPBE points that settle a minimum, and its search for lower states, in the DFT code, 3 runs (65 atoms): 335 to 1,442 s each on 16 vCPUs (AMD EPYC, Intel Xeon).", "RPBE points that settle a saddle, and its search for lower states, in the DFT code, 3 runs (65 atoms): 379 to 570 s each on 16 vCPUs (AMD EPYC, Intel Xeon).", "RPBE single points that steer the search in the DFT code, 4 runs (65 atoms): 85 to 349 s each on 16 vCPUs (AMD EPYC, AMD EPYC 9755, Intel Xeon)."]}